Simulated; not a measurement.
{"material": "perovskite KNbO₃, as a (001) film at −3% biaxial strain", "wanted": "its permittivity, soft modes and gap, as a capacitor's dielectric", "series": ["perovskite KMO₃, as a (001) film at −3% biaxial strain: M changes", "perovskite KNbO₃, as a (001) film under biaxial strain: the strain changes"], "method": "Plane-wave PAW DFT in VASP 6.6.1 (a patched build, r10), at 0 K and without spin, in a neutral periodic cell, K₄Nb₄O₁₂. It has a cutoff of 600 eV, mostly the GW potentials, a correction for Pulay stress, and 16 k-points, moved a quarter of a step off Γ. The learned potential PET-MAD searched for distortions from 34 shaken starts, in 2 orientations, and PBEsol relaxed its lowest minimum. Each functional relaxed the atoms and the lattice itself, and went on downhill wherever a vibration at Γ was unstable, alone or with a strain, whose stiffness was taken from the learned potential. So only distortions with this cell's period were tried. The film is a bulk cell with no surfaces, which can stretch and shear out of its plane. Its strain is counted from the stress-free cell's lattice in the same functional, made cubic at its own volume, and is positive in tension. Force constants are by central differences: along all 57 directions in PBEsol, and along the soft and polar ones (14 in r²SCAN+rVV10 and 16 in the LDA) in the others, with PBEsol's between the rest. Optical permittivities and Born charges are by perturbation theory, which VASP doesn't have for meta-GGAs. So each permittivity that is labelled r²SCAN+rVV10 has that functional's structure and forces, but PBEsol's optical part and Born charges on that structure. For fields of 1 MV/cm, the atoms are relaxed at fixed strain under the field's forces on their zero-field Born charges, with the symmetry that the field leaves. Gaps are on a finer mesh through Γ. A hybrid's is for the r²SCAN+rVV10 structure, as PBEsol's gap there plus the hybrid's change from it on a coarse mesh. The dielectric-dependent hybrid is PBE0 with its share of exact exchange set to 1 over PBEsol's mean optical permittivity there.", "definitions": "Permittivities are relative and at fixed strain, for one domain with classical ions at 0 K, and have no part from moving walls, hopping defects or carriers. a, b and c are the conventional axes of the ideal perovskite structure, as this cell deforms them. Where it shears them, values along a, b and c are along the three perpendicular directions that lie nearest to them. A mean is a third of the trace. A numerical range is for every force constant being 0.1 eV/Å² stiffer or softer, and a permittivity is given as over a value where a direction that carries a dipole is too flat to resolve. The permittivity between two fields is the change in electric displacement over the change in field, each applied to the relaxed cell. An axis's soft mode is the lowest transverse vibration that gives at least a tenth of the ions' permittivity along it, or else the one that gives most. Where several give about a tenth, a slight change in the forces can change which that is. Even with no strain, a film's plane can split equal vibrations, and so their share. A negative frequency is an imaginary one. A polar distortion is one that allows a polarisation which the ions on their ideal sites wouldn't, and may be only a dopant's off-centring. Shifts are from the nearest ideal sites, less the anions' mean shift. Their polarisation has no part from the electrons, and includes that of the atoms that move around a dopant or vacancy, which isn't ferroelectricity. Space groups hold within 0.012 Å, and coordinations are Hoppe's effective ones. A cell's framework is the bonds of the cations on Nb's sites, up to 1.3 times each one's mean length. The cell counts as its phase while it keeps most of the ideal framework's bonds, gains few others, and keeps roughly its shape, so it may be tilted, distorted, or rebuilt around a dopant.", "known_errors": ["Against measurements, where the first method is judged by marks that were set beforehand. In these checks alone, a cell with any polar distortion counts as having a 1/ε of 0, since none of the measured crystals is ferroelectric.", "1/ε of titanates and KTaO₃ at room temperature, in r²SCAN+rVV10, PBEsol and the LDA: 5 values are off by a mean 46%, 61% and 32%, or with signs −43%, −61% and −12% (mark 20%). That misses. Scored again afterwards, with each polar cell's own permittivity: 5 values are off by a mean 36%, 42% and 32%, or with signs −33%, −41% and −12%.", "1/ε of rutile, titanates and BaZrO₃ under 50 K, in r²SCAN+rVV10, PBEsol and the LDA: 6 values are off by a mean 32%, 49% and 31%, or with signs −27%, −49% and −2.7% (mark 20%). That misses.", "1/ε between undoped oxides or their axes, in r²SCAN+rVV10, PBEsol and the LDA: 20 changes are off by 23%, 24% and 26% of their mean size (mark 50%); the sign is right in 20, 20 and 20 of 20 (mark 80%). That passes. Scored again afterwards, with each polar cell's own permittivity: 20 changes are off by 24%, 26% and 26% of their mean size; the sign is right in 20, 19 and 20 of 20.", "Whether a crystal, alloy or strained film is ferroelectric when cold, in r²SCAN+rVV10, PBEsol and the LDA: it's right in 17, 15 and 17 of 19 (mark 80%). That passes.", "Anatase's soft mode under strain, with no measurement on strained rutile, in r²SCAN+rVV10, PBEsol and the LDA: 3 changes are off by 113%, 121% and 62% of their mean size (mark 50%); the sign is right in 3, 3 and 3 of 3 (mark 100%). That misses.", "SrTiO₃'s permittivity between ±1 MV/cm at room temperature, from a fit that is probably extrapolated, and which of two directions in rutile a field lowers more, in r²SCAN+rVV10, PBEsol and the LDA: 1 value is off by 39%, 54% and 17%, or with signs 39%, 54% and 17% (mark 30%); the sign is right in 1, 1 and 1 of 1 (mark 100%). That misses.", "Undoped oxides' soft modes at room temperature, in r²SCAN+rVV10, PBEsol and the LDA: 11 values are off by a mean 17%, 27% and 15%, or with signs −14%, −27% and −9% (mark 15%). That misses.", "Lattice constants from rutile to RuO₂, IrO₂ and SnO₂, in r²SCAN+rVV10, PBEsol and the LDA: 6 changes are off by 10%, 17% and 16% of their mean size (mark 20%); the sign is right in 6, 6 and 6 of 6 (mark 100%). That passes.", "Undoped oxides' lattice constants at room temperature, in r²SCAN+rVV10, PBEsol and the LDA: 12 values are off by a mean 0.2%, 0.3% and 1.2%, or with signs −0.2%, −0.3% and −1.2% (mark 0.5%). That passes.", "Undoped oxides' optical permittivity, which for the first method is PBEsol's on its structure, in r²SCAN+rVV10, PBEsol and the LDA: 7 values are off by a mean 15%, 16% and 15%, or with signs 15%, 16% and 15% (mark 10%). That misses.", "Undoped oxides' gaps, mostly optical ones, in HSE06, the dielectric-dependent hybrid, r²SCAN+rVV10, PBEsol and the LDA: 18 values are off by a mean 8%, 6%, 29%, 42% and 40%, or with signs −2.6%, 3.0%, −29%, −42% and −40% (mark 10%); 11 changes are off by 38%, 20%, 38%, 48% and 43% of their mean size (mark 50%); the sign is right in 10, 11, 10, 9 and 10 of 11 (mark 80%). That passes.", "A ferroelectric cell's permittivity is that of one frozen domain. So a dopant or strain that makes it more polar can lower it here, and yet raise it at room temperature, by bringing the Curie point nearer. No such permittivity has a check against measurements.", "A finer k-mesh moved a soft mode's force constant by up to 0.1 eV/Å² in rutile, anatase and SrTiO₃, which is about 3% of a permittivity of 100, and 30% of one of 1,000. Equivalent axes can differ by as much. Four cases were repeated whole on finer meshes, which moved their gaps by under 1%.", "In the first 63 repeats in Quantum ESPRESSO, with other potentials, PBEsol's 1/ε differed by a median 3%. Soft crystals differed more: KTaO₃'s permittivity was about 330 here and 2,500 there, and BaO's 109 and 75.", "The learned potential slightly favours polar forms. Of the first 135 cells that were searched again from another seed, two ended lower, by 1 and 4 meV per formula unit. "], "doubts": ["Some of these results are doubtful; see the notes after them."], "static_permittivity_normal_to_the_film": {"r²SCAN+rVV10": 11.7, "PBEsol": 12.0, "LDA": 14.2}, "static_permittivity_along_a_b_c": {"r²SCAN+rVV10": [98.3, 98.3, 11.7], "PBEsol": [101, 101, 12.0], "LDA": [78.4, 78.4, 14.2]}, "mean_static_permittivity": {"r²SCAN+rVV10": 69.5, "PBEsol": 71.0, "LDA": 57.0}, "optical_permittivity_along_a_b_c": {"PBEsol on the r²SCAN+rVV10 structure": [5.76, 5.76, 4.49], "PBEsol": [5.75, 5.75, 4.48], "LDA": [5.81, 5.81, 4.71]}, "normal to the film": {"static_permittivity's_numerical_range": {"r²SCAN+rVV10": [11.7, 11.8], "PBEsol": [11.9, 12.1], "LDA": [14.1, 14.3]}, "permittivity_between_fields_of_±1_MV_per_cm": {"r²SCAN+rVV10": 11.7, "PBEsol": 12.0, "LDA": 14.2}, "polarisation_gained_in_each_field_uC_per_cm2": {"r²SCAN+rVV10": [0.95, 0.95], "PBEsol": [0.98, 0.98], "LDA": [1.17, 1.17]}, "energy_stored_in_each_field_J_per_cm3": {"r²SCAN+rVV10": [0.48, 0.47], "PBEsol": [0.49, 0.49], "LDA": [0.59, 0.58]}}, "soft_mode_along_a_b_c_per_cm": {"r²SCAN+rVV10": [136, 136, 193], "PBEsol": [133, 133, 180], "LDA": [144, 144, 190]}, "its_share_of_the_ions'_permittivity": {"r²SCAN+rVV10": [0.89, 0.89, 0.18], "PBEsol": [0.89, 0.89, 0.21], "LDA": [0.86, 0.86, 0.15]}, "the_cell's_lowest_and_highest_optical_vibration_per_cm": {"PBEsol": [85, 926]}, "gap_eV": {"r²SCAN+rVV10": 2.1, "PBEsol": 1.65, "LDA": 1.68, "HSE06": 3.06, "dielectric-dependent hybrid": 3.27}, "dielectric-dependent_hybrid's_share_of_exact_exchange": 0.187, "space_group": {"r²SCAN+rVV10": "P4mm, with a polar distortion", "PBEsol": "P4mm, with a polar distortion", "LDA": "P4mm, with a polar distortion"}, "a_b_c_A": {"r²SCAN+rVV10": [3.887, 3.887, 4.19], "PBEsol": [3.885, 3.885, 4.198], "LDA": [3.845, 3.845, 4.113]}, "angles_deg": {"r²SCAN+rVV10": [90.0, 90.0, 90.0], "PBEsol": [90.0, 90.0, 90.0], "LDA": [90.0, 90.0, 90.0]}, "volume_per_formula_unit_A3": {"r²SCAN+rVV10": 63.3, "PBEsol": 63.35, "LDA": 60.81}, "mean_polar_shift_of_Nb_along_a_b_c_A": {"r²SCAN+rVV10": [0.0, 0.0, 0.253], "PBEsol": [0.0, 0.0, 0.256], "LDA": [0.0, 0.0, 0.23]}, "polarisation_of_the_ions'_shifts_by_formal_charges_uC_per_cm2": {"r²SCAN+rVV10": 36.3, "PBEsol": 37.0, "LDA": 34.6}, "mean_angle_at_the_anions_that_join_octahedra_deg": {"r²SCAN+rVV10": 170.3, "PBEsol": 170.2, "LDA": 170.6}, "as_a_film": {"normal_along_a_b_c": [0.0, 0.0, 1.0], "mean_stress_in_the_plane_GPa": {"r²SCAN+rVV10": -8.0, "PBEsol": -7.5, "LDA": -10.4}, "energy_over_the_stress-free_cell_meV_per_formula_unit": {"r²SCAN+rVV10": 78.4, "PBEsol": 74.7, "LDA": 109.1}}, "what_explains_them_in_r²SCAN+rVV10": {"by_element": {"K": {"mean_bond_A": 2.798, "shortest_bond_A": 2.739, "coordination": 11.4, "largest_shift_A": 0.17, "mean_PBEsol_born_charge_along_a_b_c_e": [1.15, 1.15, 1.22]}, "Nb": {"mean_bond_A": 1.935, "shortest_bond_A": 1.833, "coordination": 5.1, "largest_shift_A": 0.25, "mean_PBEsol_born_charge_along_a_b_c_e": [8.8, 8.8, 5.83]}, "O": {"largest_shift_A": 0.01, "mean_PBEsol_born_charge_along_a_b_c_e": [-3.32, -3.32, -2.35]}}, "framework's_bonds": {"ideal": 24, "lost": 0, "new": 0}, "valence_edge": {"over_the_mean_potential_at_the_oxygen_cores_eV": 122.48, "elements'_shares": {"O": 1.0}}, "conduction_edge": {"over_the_mean_potential_at_the_oxygen_cores_eV": 124.59, "elements'_shares": {"Nb": 0.95}}}, "changes": {"from": "perovskite KNbO₃, as a (001) film at 0% biaxial strain", "1000 over the static permittivity normal to the film": {"r²SCAN+rVV10": 61.3, "PBEsol": 60.9, "LDA": 57.5, "methods_agree_on_the_sign": "yes"}, "1000 over the mean static permittivity": {"r²SCAN+rVV10": -9.3, "PBEsol": -7.8, "LDA": 4.8, "methods_agree_on_the_sign": "no"}, "the permittivity between fields of ±1 MV/cm normal to the film": {"r²SCAN+rVV10": -32.7, "PBEsol": -36.6, "LDA": -251.8, "methods_agree_on_the_sign": "yes"}, "the gap, in eV": {"r²SCAN+rVV10": -0.51, "PBEsol": -0.5, "LDA": -0.24, "HSE06": -0.51, "dielectric-dependent hybrid": -0.46, "methods_agree_on_the_sign": "yes"}}, "r²SCAN+rVV10_structure": {"cell_A": [[3.887, 3.887, 0.0], [3.887, -3.887, 0.0], [0.0, 0.0, -8.381]], "fractional_positions": {"K": "0.0000 0.0000 0.4898; 0.0000 0.0000 0.9898; 0.5000 0.5000 0.4898; 0.5000 0.5000 0.9898", "Nb": "0.0000 0.5000 0.7299; 0.0000 0.5000 0.2299; 0.5000 0.0000 0.7299; 0.5000 0.0000 0.2299", "O": "0.0000 0.5000 0.5112; 0.0000 0.5000 0.0112; 0.2500 0.2500 0.7596; 0.5000 0.0000 0.5112; 0.2500 0.2500 0.2596; 0.5000 0.0000 0.0112; 0.2500 0.7500 0.7596; 0.2500 0.7500 0.2596; 0.7500 0.2500 0.7596; 0.7500 0.7500 0.7596; 0.7500 0.2500 0.2596; 0.7500 0.7500 0.2596"}}, "notes_on_the_results": {"doubts": ["In r²SCAN+rVV10, PBEsol and the LDA the cell is polar, so its permittivity may be a frozen ferroelectric's, and far from that at room temperature."]}, "run_times": ["a search with the learned potential PET-MAD, 2 runs (20 atoms): 68 to 110 s each on 16 vCPUs (AMD EPYC).", "PBEsol relaxation in VASP, 8 runs (20 atoms): 113 to 534 s each on 16 vCPUs (AMD EPYC, Intel Xeon).", "PBEsol forces on displaced atoms in VASP, 3 runs (20 atoms): 677 to 854 s each on 16 vCPUs (AMD EPYC).", "r²SCAN+rVV10 relaxation in VASP, 3 runs (20 atoms): 698 to 1,376 s each on 16 vCPUs (AMD EPYC, Intel Xeon).", "PBEsol permittivity and Born charges by perturbation theory in VASP, 4 runs (20 atoms): 546 to 769 s each on 16 vCPUs (AMD EPYC).", "r²SCAN+rVV10 forces on displaced atoms in VASP, 4 runs (20 atoms): 610 to 906 s each on 16 vCPUs (AMD EPYC, Intel Xeon).", "r²SCAN+rVV10 relaxation under constant forces in VASP, 4 runs (20 atoms): 649 to 1,046 s each on 16 vCPUs (AMD EPYC).", "PBEsol relaxation under constant forces in VASP, 4 runs (20 atoms): 177 to 433 s each on 16 vCPUs (AMD EPYC).", "LDA relaxation in VASP, 4 runs (20 atoms): 313 to 1,144 s each on 16 vCPUs (AMD EPYC, Intel Xeon).", "LDA forces on displaced atoms in VASP, 3 runs (20 atoms): 177 to 559 s each on 16 vCPUs (AMD EPYC).", "LDA permittivity and Born charges by perturbation theory in VASP, 2 runs (20 atoms): 540 to 711 s each on 16 vCPUs (AMD EPYC).", "LDA relaxation under constant forces in VASP, 4 runs (20 atoms): 82 to 483 s each on 16 vCPUs (AMD EPYC, Intel Xeon).", "r²SCAN+rVV10 levels on a fine mesh in VASP (20 atoms): 246 s on 16 vCPUs (Intel Xeon).", "PBEsol levels on a fine mesh in VASP, 3 runs (20 atoms): 152 to 246 s each on 16 vCPUs (AMD EPYC).", "LDA levels on a fine mesh in VASP (20 atoms): 196 s on 16 vCPUs (AMD EPYC).", "HSE06 single point in VASP, 2 runs (20 atoms): 338 to 433 s each on 32 vCPUs (AMD EPYC).", "dielectric-dependent hybrid single point in VASP (20 atoms): 262 s on 32 vCPUs (Intel Xeon)."]}